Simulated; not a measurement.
{"formula": "CaSnSi4O10", "space_group": "P4/ncc", "property": "refractive index and optical absorption", "method": {"name": "r²SCAN by independent particles, moved to HSE06's gap, without excitons, local fields, phonons or spin–orbit coupling", "program": "dft", "known_error": "In our tests on 54 crystals with direct gaps over 1.2 eV, it missed the refractive index measured below the gap by 3% on average, while Abbe numbers were about a quarter too high, and absorption near the edge was often only half the measured."}, "notes": ["The remaining notes are on the crystal's structure and ground state.", "The gap in r²SCAN is typically 20 to 30% too narrow, by our tests."], "values": {"refractive_index_at_long_wavelengths": 1.69, "electronic_permittivity": 2.86, "refractive_index_at_589_nm": 1.72, "refractive_index_at_589_nm_by_polarisation": {"across c": 1.72, "along c": 1.7}, "birefringence_at_long_wavelengths": 0.022, "birefringence_at_589_nm": 0.022, "abbe_number": 37, "onset_of_direct_absorption_at_1_per_μm_eV": 4.79, "onset_above_band_gap_eV": 0.12, "onset_of_direct_absorption_at_10_per_μm_eV": 5.29, "direct_absorption_at_589_nm_per_μm": 0, "efficiency_of_an_ideal_solar_cell_0.5_μm_thick_by_direct_absorption_percent": 0.0}, "structure": {"origin_choice": 2, "cell": {"a": 7.413, "c": 15.901}, "sites": [["Ca", "4b", 0.75, 0.25, 0], ["Sn", "4c", 0.25, 0.25, 0.0371], ["Si", "16g", 0.0035, 0.5876, 0.1529], ["O", "8f", 0.5543, 0.4457, 0.25], ["O", "16g", 0.0019, 0.1952, 0.8647], ["O", "16g", 0.0134, 0.6487, 0.4129]], "relaxed_in": "r²SCAN", "starting_structure": "a calculated one from the Materials Project"}, "ground_state": {"method": "r²SCAN", "program": "dft", "energy_above_hull_meV_per_atom": 56, "magnetic_order": "none"}, "notes_on_the_results": {"notes": ["Every transition is moved up by 0.76 eV, which makes the least direct gap 4.68 eV, as in HSE06. That is also its band gap, to within 0.02 eV.", "The transition across r²SCAN's least direct gap, at Γ, is forbidden or nearly so: its Kane energy 2|p|²/m is under 0.01 eV. The first transition at that point whose mean Kane energy is 1 eV or more lies 0.10 eV higher.", "Some polarisation reaches 1 per μm at 4.77 eV, and at 5.18 eV all of them do, a spread of 0.41 eV. By axis, it is first reached at 5.18 eV across c and 4.77 eV along c.", "Up to 12 eV, the mean ε₂, smoothed by 0.1 eV, has peaks of 2.4 at 6.2 eV, 2.0 at 8.3 eV and 2.9 at 11.4 eV.", "The onsets share the error of HSE06's gap. In our tests on crystals other than halides to which it gave 4 to 6 eV, HSE06 missed 14 measured band gaps by 0.4 eV on average, nearly always too narrow, and 28 edges of absorption by as much, either way."]}, "run_times": {"this_property": ["HSE06 single point with band energies (64 atoms, 8 k-points, bands at 3 k-points): 53 s on 32 vCPUs (Intel Xeon).", "r²SCAN single point with independent-particle optics (64 atoms, 18 k-points, 408 bands, k·p interpolation between the k-points): 75 s on 16 vCPUs (Intel Xeon).", "r²SCAN single point with independent-particle optics (64 atoms, 18 k-points, 1 k-point for the optics, 128 empty bands): 41 s on 16 vCPUs (Intel Xeon).", "Together these used 59 vCPU-minutes."]}}